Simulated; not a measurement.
{"formula": "Bi2S6O21", "space_group": "P-1", "property": "doping limits", "method": {"name": "r²SCAN supercells of the charged native defects, at one k-point, corrected for their size, and set against HSE06's band edges", "program": "VASP 6.6.1, with our DFT code for the band edges and the permittivity, and pydefect 0.10.1 for the correction", "known_error": "Where two crystals' limits differed by 0.75 eV or more, the one with the lower value had reached the higher measured carrier density in 26 of 26 p-type pairs, mostly against three oxides, and 36 of 47 n-type ones, and in wide gaps the limits can be too hopeful by 0.7 eV or more."}, "notes": ["A limit is the Fermi level at which the first of these native defects costs nothing, and says nothing of whether a dopant dissolves or is shallow.", "The remaining notes are on the crystal's structure and ground state.", "With spin–orbit coupling a gap in r²SCAN is usually too narrow, so it needn't be nearer the real one than the gap without."], "caution": "The crystal's structure or ground state is in some doubt; see the notes after the results.", "values": {"host_band_gap_eV": 5.95, "p_type_limit_above_valence_band_eV": null, "n_type_limit_below_conduction_band_eV": null, "growth_for_these_limits": "the best for each doping"}, "structure": {"cell": {"a": 6.623, "b": 10.239, "c": 11.66, "alpha": 90.78, "beta": 96.42, "gamma": 94.46}, "sites": [["Bi", "2i", 0.0821, 0.0927, 0.2639], ["Bi", "2i", 0.3326, 0.4138, 0.7196], ["S", "2i", 0.0812, 0.8112, 0.4512], ["S", "2i", 0.1413, 0.445, 0.2375], ["S", "2i", 0.172, 0.1672, 0.9297], ["S", "2i", 0.2023, 0.6686, 0.9063], ["S", "2i", 0.4268, 0.0694, 0.7733], ["S", "2i", 0.4586, 0.7022, 0.5398], ["O", "2i", 0.0028, 0.9106, 0.1304], ["O", "2i", 0.0054, 0.5087, 0.6904], ["O", "2i", 0.0236, 0.422, 0.1108], ["O", "2i", 0.0314, 0.8035, 0.569], ["O", "2i", 0.0747, 0.2476, 0.6344], ["O", "2i", 0.16, 0.9409, 0.42], ["O", "2i", 0.1761, 0.7761, 0.8259], ["O", "2i", 0.1834, 0.1666, 0.0529], ["O", "2i", 0.206, 0.2969, 0.8826], ["O", "2i", 0.2148, 0.3203, 0.2734], ["O", "2i", 0.2256, 0.703, 0.0254], ["O", "2i", 0.2433, 0.0081, 0.707], ["O", "2i", 0.2609, 0.7162, 0.442], ["O", "2i", 0.306, 0.5423, 0.2217], ["O", "2i", 0.3455, 0.5789, 0.8708], ["O", "2i", 0.3702, 0.0881, 0.9049], ["O", "2i", 0.3736, 0.6258, 0.6294], ["O", "2i", 0.4087, 0.0141, 0.2096], ["O", "2i", 0.4178, 0.3733, 0.5282], ["O", "2i", 0.4577, 0.1683, 0.426], ["O", "2i", 0.4846, 0.1992, 0.7338]], "relaxed_in": "r²SCAN", "starting_structure": "a calculated one from the Materials Project"}, "ground_state": {"method": "r²SCAN", "program": "our DFT code", "energy_above_hull_meV_per_atom": 0, "magnetic_order": "none"}, "notes_on_the_results": {"notes": ["The limits are from vacancies of Bi, S and O; the vacancy of a whole S₂O₇ ion; interstitial Bi, S and O; the antisites O on Bi, O on S, Bi on O and S on O. Of the sites of S and O, only three each were calculated. Net charges are in brackets, with any spin. With its electrons paired, each is taken at its usual charges, or, if it has none, at growing charges of both signs, up to one that is too great for it, and beyond 4 only as far as its ions' full charges lead. Unpaired electrons are tried where one of those states has a level for them. A listed state needn't be the defect's stable one anywhere in the gap, and at a high charge may include carriers that the host traps beside it. No molecular ion was calculated as an interstitial. The supercell has 116 atoms, and its images lie 11.8 Å apart. There, at one mean-value k-point, away from Γ, VASP relaxed 253 defect structures with PBEsol, and then, with r²SCAN, each defect's best at each charge that it held. A relaxation stops, often at its first step in the second functional, once it is predicted to gain under 4 meV more in the first or 8 meV in the second, and that gain is counted. One that runs out of steps may have up to 50 meV left. The size correction (after Kumagai and Oba) uses a static permittivity of 9.9 to 17.2 by axis.", "Aligned by the mean electrostatic potential, HSE06's valence-band top lies 0.78 eV below r²SCAN's, and its conduction-band bottom 0.32 eV above r²SCAN's, whose gap is 4.86 eV with the supercell's settings. These values leave out spin–orbit coupling, which narrows the ground state's gap by 1.14 eV. HSE06 can make a gap this wide too narrow, and both limits too hopeful. In our tests the limits were up to 0.7 eV too hopeful in main-group oxides and nitrides, and the gaps fell shortest in salts, while those of titanates and a tantalate were about right. The chemical potentials are bounded by the crystal's competing phases, calculated in our DFT code with r²SCAN at 0 K, and by O₂ at 1000 K and 1 bar, with free energies from CODATA and the NIST-JANAF tables. Any lower form of its own formula is ignored.", "p-type limit: not settled, since a calculation gave no energy for interstitial S (6+), which might pin first. The structures that did settle put it at 1.33 eV or more, counted from the valence-band top into the gap. With the Fermi level at that value, the O vacancy (2+) costs nothing. This is with chemical potentials, counted from the elements at 0 K, of −4.67 eV for Bi, −1.17 eV for S and −1.10 eV for O, in equilibrium with O₂ gas at 1000 K and 1 bar and solid SO₃ from the Materials Project.", "In that growth, with the Fermi level at the valence-band top, the formation energies, in the order in which the donors would pin it, are −2.65 eV for the O vacancy (2+), −2.45 eV for the S₂O₇ vacancy (2+), −3.20 eV for interstitial Bi (3+), −3.77 eV for Bi on O (5+), −1.94 eV for Bi on O (3+), −2.05 eV for Bi on O (4+, spin 1/2), −0.89 eV for S on O (2+), 0.57 eV for interstitial Bi (2+, spin 1/2), 1.22 eV for Bi on O (2+, spin 1/2), 0.66 eV for the O vacancy (+, spin 1/2), 1.15 eV for S on O (+, spin 1/2), 3.93 eV for Bi on O (+) and 9.28 eV for O on S (+, spin 1/2). For S on O (4+) and S on O (6+) there is only a rough estimate from PBEsol, by which each would pin the Fermi level later. Around the O vacancy (2+), one S atom nearby moves 1.6 Å away from the site, and then has 3 O at 1.41 to 1.45 Å, while one other S atom moves 0.9 Å away from the site.", "n-type limit: not settled, since a calculation gave no energy for the S vacancy (6−) and interstitial O (2−) and the whole cell rearranged around S on O (4−), which might pin first. The structures that did settle put it at 2.09 eV or more, counted from the conduction-band bottom into the gap. With the Fermi level at that value, the Bi vacancy (3−) costs nothing. This is with chemical potentials, counted from the elements at 0 K, of −2.83 eV for Bi, 0.00 eV for S and −1.61 eV for O, in equilibrium with elemental S and solid Bi₂(SO₄)₃ from the Materials Project.", "In that growth, with the Fermi level at the conduction-band bottom, the formation energies, in the order in which the acceptors would pin it, are −6.27 eV for the Bi vacancy (3−), −6.19 eV for O on Bi (4−, spin 1/2), −2.84 eV for S on O (2−), −1.37 eV for the Bi vacancy (2−, spin 1/2), −1.95 eV for O on Bi (3−), −0.30 eV for S on O (−, spin 1/2), −0.80 eV for Bi on O (4−, spin 1/2), 0.18 eV for Bi on O (3−), 0.42 eV for O on S (4−), 0.32 eV for O on Bi (2−, spin 1/2), 1.74 eV for O on S (3−, spin 1/2), 1.64 eV for Bi on O (2−, spin 1/2), 4.13 eV for O on S (2−), 2.97 eV for Bi on O (−), 4.05 eV for O on Bi (−) and 7.06 eV for O on S (−, spin 1/2). For O on Bi (5−), a lower form of O on S (4−), O on S (6−), O on S (8−) and a lower form of Bi on O (3−) there is only a rough estimate from PBEsol, by which each would pin the Fermi level later. Around the Bi vacancy (3−), its 8 nearest O (at first 2.38 to 2.72 Å away) move by up to 0.3 Å outwards.", "Interstitial Bi (5+), interstitial Bi (4+), O on Bi (+), O on S (2+), S on O (8+) and S on O (7+) are left out, since each doesn't hold that charge here, and takes electrons from the valence band or from distant atoms. Whether a defect holds a charge was tested only in PBEsol or r²SCAN, so a state that is left out might be held with the Fermi level between r²SCAN's band edge and HSE06's. One of the runs for each of interstitial S (6+), O on Bi (+), O on S (2+), interstitial O (2−), O on Bi (−), O on Bi (5−), O on S (2−), O on S (4−), O on S (6−) and O on S (8−) gave no usable energy, so a cheaper form may have been missed. A hole or an electron in a wide orbital that is made of a band's own states is taken to move with that band's edge from r²SCAN to HSE06. The formation energies above include that change, which is 0.78 eV for the Bi vacancy (2−, spin 1/2).", "The remaining notes are on the crystal's structure and ground state.", "The ground state's band edges weren't searched for again with spin–orbit coupling, so its gap with that may be too wide.", "Without spin–orbit coupling, a wide gap in r²SCAN of an oxide of Bi is typically within about 10% of the measured edge of absorption."]}, "run_times": {"this_property": ["Our DFT code, r²SCAN single point, 2 runs (58 atoms): 15 s (16 k-points) and 37 s (60 k-points) on 16 vCPUs (AMD EPYC).", "Our DFT code, HSE06 single point with band energies (58 atoms, 8 k-points, bands at 4 k-points): 5.1 min on 32 vCPUs (AMD EPYC).", "Our DFT code, r²SCAN single point with band energies (58 atoms, 30 k-points, bands at 4 k-points): 27 s on 16 vCPUs (AMD EPYC).", "Our DFT code, r²SCAN DFPT Γ-point phonons, permittivity and Born charges with their ground state (58 atoms, 16 k-points, further k-points of its own for the field's response): 5.3 min on 16 vCPUs (AMD EPYC).", "pydefect, finite-size charge corrections, 244 runs: 2 to 5 s each on 4 vCPUs, summing to 12 min.", "Our DFT code, r²SCAN DFPT permittivity and Born charges with their ground state (58 atoms, 16 k-points, further k-points of its own for the field's response): 54 s on 16 vCPUs (AMD EPYC).", "Our DFT code, RPA@r²SCAN dielectric matrix at one q-point with its ground state (58 atoms, 2 k-points, 3,267 empty bands, 100 eV screening cutoff): 5.4 min on 16 vCPUs (AMD EPYC).", "Our DFT code, DD-RSH-CAM single point (58 atoms, 8 k-points): 5.7 min on 32 vCPUs (AMD EPYC).", "Our DFT code, DD-RSH-CAM's screened stand-in single point with band energies (58 atoms, 8 k-points, bands at 4 k-points): 8.1 min on 32 vCPUs (AMD EPYC).", "Its runs, timed or not, include those on the perfect crystal, and any on an element, but not those behind its hull of competing phases."]}}